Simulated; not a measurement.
{"formula": "RuP3O9", "space_group": "P2_1/c", "property": "electronic permittivity and Born charges", "method": {"name": "HSE06 perturbation theory, with the ions held, on the structure from r²SCAN, in its magnetic order", "program": "dft", "known_error": "In our tests of HSE06 on 15 magnetic insulators, beside four in which it gave no value or didn't finish, the electronic permittivity was typically 6% from the measured one, and no crystal's mean error was much over 10%, except in two compounds of Eu, whose values were 20 and 51% too high, but no tested crystal had a moment on a 4d or 5d metal."}, "notes": ["The indices and the reflectance, at normal incidence, hold well below the gap and above the vibrations, and the polarisability is by Clausius and Mossotti's relation. A single permittivity is a mean over directions, and the single index and the reflectance follow from the mean electronic permittivity. The principal indices are listed lowest first, and the birefringence is their spread.", "Tensors have x along a and y in the plane of a and b, and a Born tensor is that of the atom at its site's listed position, with a row for each direction of the field. An element's sites are numbered in the structure's order.", "The structure's stability wasn't tested in HSE06.", "The remaining notes are on the crystal's structure and ground state.", "A real form can lie above another if it is made at high pressure or temperature. DFT can also misrank two forms, as r²SCAN puts rutile above anatase, and hcp Co above bcc.", "r²SCAN can choose the wrong magnetic order, or give one to a crystal that really has none."], "caution": "Some of these results are doubtful; see the notes after them.", "structure": {"cell": {"a": 6.328, "b": 15.426, "c": 8.396, "beta": 106.71}, "sites": [["Ru", "4e", 0.1197, 0.1359, 0.3783], ["P", "4e", 0.1513, 0.0445, 0.7218], ["P", "4e", 0.21, 0.1594, 0.0165], ["P", "4e", 0.4082, 0.614, 0.2031], ["O", "4e", 0.0594, 0.0044, 0.344], ["O", "4e", 0.0667, 0.1488, 0.1293], ["O", "4e", 0.1761, 0.0728, 0.9077], ["O", "4e", 0.1842, 0.2341, 0.9027], ["O", "4e", 0.1863, 0.123, 0.6268], ["O", "4e", 0.1978, 0.6634, 0.1392], ["O", "4e", 0.3609, 0.5172, 0.2506], ["O", "4e", 0.4445, 0.1118, 0.4064], ["O", "4e", 0.4649, 0.1531, 0.1198]], "relaxed_in": "r²SCAN", "starting_structure": "a calculated one from the Materials Project"}, "values": {"electronic_permittivity": 2.55, "refractive_index": 1.6, "principal_refractive_indices": [1.577, 1.582, 1.63], "birefringence": 0.053, "reflectance_below_the_gap": 0.053, "electronic_polarisability_Å3_per_formula_unit": 15.9, "electronic_permittivity_tensor": [[2.6, 0, -0.07], [0, 2.49, 0], [-0.07, 0, 2.56]], "born_charges_e": [{"site": "Ru", "mean": 3.2, "tensor": [[3.54, 0.18, -0.47], [0.4, 2.82, -0.41], [-0.28, 0, 3.22]]}, {"site": "P1", "mean": 3.95, "tensor": [[3.29, 0.02, 0.1], [0.01, 4.26, 0.87], [-0.37, -0.51, 4.31]]}, {"site": "P2", "mean": 4.13, "tensor": [[3.37, -0.31, -0.12], [-0.01, 4.15, -0.87], [-0.44, 0.48, 4.88]]}, {"site": "P3", "mean": 3.92, "tensor": [[5.2, 0.28, 0.27], [0.4, 3.29, 0.02], [0.34, 0.25, 3.26]]}, {"site": "O1", "mean": -1.46, "tensor": [[-1.34, -0.67, -0.29], [-0.78, -1.99, -0.45], [-0.18, -0.14, -1.04]]}, {"site": "O2", "mean": -1.68, "tensor": [[-1.47, -0.12, 0.92], [-0.23, -0.92, 0.46], [1.05, 0.28, -2.64]]}, {"site": "O3", "mean": -2.0, "tensor": [[-0.8, 0.21, 0.31], [0.16, -2.13, -1.23], [0.37, -1.29, -3.06]]}, {"site": "O4", "mean": -1.66, "tensor": [[-0.72, 0.31, -0.03], [0.04, -2.86, 1.05], [0.14, 0.59, -1.39]]}, {"site": "O5", "mean": -1.62, "tensor": [[-0.82, -0.21, 0.34], [-0.31, -1.56, 0.6], [0.51, 0.94, -2.49]]}, {"site": "O6", "mean": -1.63, "tensor": [[-3.2, 0.42, -0.52], [0.3, -0.88, 0.02], [-0.51, 0.13, -0.83]]}, {"site": "O7", "mean": -1.77, "tensor": [[-1.9, -1.13, -0.07], [-1.06, -2.5, 0.19], [-0.14, -0.06, -0.9]]}, {"site": "O8", "mean": -1.6, "tensor": [[-3.16, 0.21, 0.58], [0.32, -0.67, 0.06], [0.43, 0.05, -0.98]]}, {"site": "O9", "mean": -1.78, "tensor": [[-2.0, 0.37, -1.02], [0.42, -1.01, 0.63], [-0.92, 0.47, -2.33]]}]}, "ground_state": {"method": "r²SCAN", "program": "dft", "energy_above_hull_meV_per_atom": 12, "magnetic_order": "ferromagnetic", "kind_of_order_is_decided_in_this_method": false}, "notes_on_the_results": {"notes": ["Where the gap without exact exchange is narrow or closed, as it is here, HSE06's electronic permittivity can be far off.", "The remaining notes are on the crystal's structure and ground state.", "The crystal lies 12 meV per atom above another structure of this formula, one from the Materials Project in space group P-1.", "The magnetic order is undecided, since the lowest states are too close to rank with confidence.", "The gap depends on the order: in r²SCAN and on the same k-points, another state, with opposed spins and no net moment, has a gap that is 0.07 eV wider.", "Without a U, the gap in r²SCAN of a compound with moments on an open d shell can be several times too narrow.", "The ground state leaves out spin–orbit coupling, which is strong on Ru, and can change or remove the moments, and with them the order and any gap."]}, "run_times": {"this_property": ["HSE06 single point (52 atoms, 12 k-points, spin-polarised): 5.9 min on 16 vCPUs (Intel Xeon).", "HSE06 DFPT permittivity and Born charges with their ground state (52 atoms, 12 k-points, further k-points of its own for the field's response, spin-polarised): 53 min on 32 vCPUs (Intel Xeon).", "Together these used 30 vCPU-hours."]}}